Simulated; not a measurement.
{"fragment": "SiClN(CH3)2", "formula": "SiC2H6NCl", "face": "PtSi(011)", "about": "Part of a network of reactions for the thermal atomic layer deposition of PtSi on itself. The slab was cut from the crystal at rev-vdW-DF2's lattice (a = 5.657, b = 3.626, c = 5.967 Å), and is 8.2 Å thick, with its lowest 50% of atoms held and Si outermost. In rev-vdW-DF2 it had the lowest surface energy of 37 endings of 9 low-index faces that aren't polar, each in its smallest cell, at chemical potentials midway between those of the film's equilibria with its two neighbouring solids. In rev-vdW-DF2's tests of this slab with Cl, CO and an adatom, a finer k-mesh than the energies' moved an energy of adsorption by up to 0.02 eV (1.4%), and more held layers by 0.11 eV (9.7%), where the percentages are of those energies' mean size.", "method": "Plane-wave PAW DFT. rev-vdW-DF2 made the structures and vibrations, from starts that learned potentials proposed, and r²SCAN+rVV10, optB88-vdW and RPBE are single points on those structures. optB88-vdW is close kin to rev-vdW-DF2, so their agreement shows little, and RPBE has no dispersion, so it binds large fragments too weakly. A star marks what is adsorbed. Each fragment is alone in its cell on a clean face, where a film that grows is crowded and rough. Energies are electronic, with no zero-point energy unless they say so. The slab is Pt48Si48, with its lowest 48 atoms held, in a cell of 1.58 nm² by 25 Å, with a dipole correction. Its k-mesh is 2×2 shifted for structures and 2×2 shifted for energies, which are extrapolated from a Gaussian smearing of 0.2 eV. Each energy had a search for lower electronic states. rev-vdW-DF2's also tested for a magnet, and the other methods have spin only where it found one. Free molecules and solids were relaxed in rev-vdW-DF2 too, in cells and meshes of their own, and each method has one cutoff for them and the slab. Atoms count as bonded within 1.22 times the sum of their covalent radii plus 0.1 Å, and hollows of different stacking aren't told apart. Wavenumbers are with the slab held still, so by the reduced mass the stretch of a bond to one of its atoms is too low, by up to about half where that atom is much the lighter.", "search": "The learned potential PET-MAD relaxed 112 starts, which were made by docking it at random sites. It then tried 96 changes to the lowest. Another learned potential relaxed 144 more starts. DFT relaxed 5 of the proposed structures.", "known_errors": ["Against 9 binding energies of H, O and small molecules on Ru, Rh and Ir, derived from measurements, the mean absolute error was 0.33 eV (29% of the mean size) in rev-vdW-DF2, 0.49 (43%) in r²SCAN+rVV10, 0.33 (29%) in optB88-vdW and 0.29 (25%) in RPBE. In rev-vdW-DF2, all of them were too strong. RPBE's error is mostly that of NH₃ and two alkanes, which it binds too weakly or not at all. In rev-vdW-DF2, 7 differences between them of over 0.2 eV (0.61 on average) were 25% off, and 100% had the right sign. So rev-vdW-DF2 missed our pass mark (0.2 eV and 25%, with differences under 50% off and 85% right in sign). Trends between faces are barely tested. No measured case had a halogen, a precursor or a large ligand, or was on Mo or a compound.", "A random 75 early fragments were searched again, about three times as hard and from another seed. In rev-vdW-DF2 that found a state over 0.1 eV lower (3% of a mean formation energy) in 6 of them, by at most 0.8 eV. The larger ones among them had had about 50 to 65 starts on PET-MAD, where later ones have 112."], "first_starts_that_became_something_else_on_PET-MAD": {"SiN(CH3)2* + Cl*": 11}, "formation_energy_eV": {"reaction": "2 CH4(g) + NH3(g) + SiH4(g) + HCl(g) → SiClN(CH3)2* + 5 H2(g)", "rev-vdW-DF2": -0.78, "r²SCAN+rVV10": -0.83, "optB88-vdW": -0.78, "RPBE": 0.85, "range": "1.68 eV, 207% of their mean size (0.05 eV without RPBE)", "signs": "differ, but only by RPBE's"}, "in_rev-vdW-DF2": {"bonded": "N to 1 Si; Si to 1 Pt and 2 Si", "bonds_to_the_slab_Å": {"N5–Si(s)": [1.94], "Si10–Si(s)": [2.32, 2.78], "Si10–Pt(s)": [2.37]}, "own_bonds_Å": {"C1–N5": 1.49, "N5–C6": 1.49, "N5–Si10": 1.92, "Si10–Cl11": 2.07}, "bader_charge_e": 0.04, "bader_charges_e": {"C1": 0.27, "N5": -1.51, "C6": 0.27, "Si10": 1.51, "Cl11": -0.73}, "work_function_eV": {"clean": 5.07, "with_it": 4.38}, "d_band_centre_of_the_bonded_atoms_when_clean_eV": -3.52, "largest_move_of_a_slab_atom_Å": 0.17, "poses_and_their_eV_above_it_on_the_structures_mesh": [["N to 1 Si; Si to 1 Pt and 2 Si", 0.0], ["N to 1 Si; Si to 2 Pt and 1 Si", 0.03], ["N to 1 Si; Si to 1 Pt and 2 Si", 0.05], ["N to 1 Si; Si to 2 Pt", 0.22]], "structure_Å": "C1 0.00 0.00 2.38; H2 -1.05 -0.32 2.43; H3 0.39 0.17 3.39; H4 0.06 0.93 1.79; N5 0.80 -1.07 1.71; C6 0.69 -2.34 2.49; H7 1.30 -3.12 2.01; H8 -0.36 -2.66 2.49; H9 1.04 -2.17 3.52; Si10 2.64 -0.64 1.31; Cl11 3.71 -1.20 2.99; Si(s) 0.38 -1.35 -0.16; Pt(s) 2.67 -1.26 -0.98; Si(s) 2.78 1.28 0.03"}, "run_times": ["a search for a fragment's poses with the learned potential PET-MAD (107 atoms): 746 s on 16 vCPUs (AMD EPYC).", "relaxations with a learned potential, and not DFT (107 atoms): 39 s on one shared H100.", "rev-vdW-DF2 relaxation of a slab, 6 runs (96 to 107 atoms): 43 to 303 s each on 16 vCPUs (AMD EPYC, Intel Xeon).", "rev-vdW-DF2 single point on a slab, with a search for lower electronic states, 4 runs (96 to 107 atoms): 25 to 632 s each on 16 vCPUs (AMD EPYC, Intel Xeon).", "r²SCAN+rVV10 single point on a slab, with a search for lower electronic states, 2 runs (96 to 107 atoms): 137 to 526 s each on 16 vCPUs (AMD EPYC, Intel Xeon).", "optB88-vdW single point on a slab, with a search for lower electronic states, 2 runs (96 to 107 atoms): 42 to 53 s each on 16 vCPUs (AMD EPYC).", "RPBE single point on a slab, with a search for lower electronic states, 2 runs (96 to 107 atoms): 25 to 30 s each on 16 vCPUs (AMD EPYC, Intel Xeon).", "rev-vdW-DF2 force constants of an adsorbate by finite differences in the DFT code, 2 runs (107 atoms): 785 to 2,194 s each on 16 vCPUs (AMD EPYC, Intel Xeon)."]}